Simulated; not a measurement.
{"formula": "Zr2Ti3Ni2", "space_group": "C2/m", "property": "electric field gradients and quadrupole couplings", "method": {"name": "r²SCAN", "program": "our DFT code", "known_error": "In our tests on 74 crystals, 83 quadrupole couplings of various elements lay typically 10% from the measured ones, and within 25% four times in five, though small ones can be far off."}, "notes": ["The gradients are for atoms at rest. Vzz is the tensor's principal value of largest size. A coupling is the size of eQVzz/h, for the isotope's tabulated quadrupole moment Q (Stone, IAEA, INDC(NDS)-0833, 2021). A site's number counts its element's sites in the structure's order.", "The gradient at Ni is less sure than the known error says. In our repeats of gradients over 0.3 × 10²¹ V/m² that passed our other checks, our DFT code's and VASP's sizes differed by over a quarter at 17 of 48 sites of Ni and 12 of 44 of Ir, against 4% of all others."], "caution": "Some of these results are doubtful; see the notes after them.", "structure": {"cell": {"a": 10.259, "b": 3.974, "c": 6.677, "beta": 119.03}, "sites": [["Zr", "4i", 0.3599, 0, 0.2075], ["Ti", "2a", 0, 0, 0], ["Ti", "4i", 0.1294, 0, 0.4613], ["Ni", "4i", 0.3619, 0, 0.7934]], "relaxed_in": "r²SCAN", "starting_structure": "a calculated one from the Alexandria database"}, "values": {"sites": {"Zr": {"Vzz_1e21_V_per_m2": -7.02, "asymmetry": 0.46, "isotope": "91Zr", "quadrupole_coupling_size_MHz": 29.9, "highest_NQR_line_MHz": 8.62}, "Ti1": {"Vzz_1e21_V_per_m2": 6.56, "asymmetry": 0.36, "Vzz_axis": "along c", "isotope": "49Ti", "quadrupole_coupling_size_MHz": 39.2, "highest_NQR_line_MHz": 8.29}, "Ti2": {"Vzz_1e21_V_per_m2": -3.9, "asymmetry": 0.74, "Vzz_axis": "along a", "isotope": "49Ti", "quadrupole_coupling_size_MHz": 23.3, "highest_NQR_line_MHz": 4.7}, "Ni": {"Vzz_1e21_V_per_m2": 5.01, "asymmetry": 0.06, "isotope": "61Ni", "quadrupole_coupling_size_MHz": 19.6, "highest_NQR_line_MHz": 9.83}}}, "ground_state": {"method": "r²SCAN", "program": "our DFT code", "energy_above_hull_meV_per_atom": 55, "magnetic_order": "none"}, "notes_on_the_results": {"notes": ["At Zr and Ni, a coarser mesh of k-points may change the gradient by up to a quarter, or by 0.04 × 10²¹ V/m² where it is small."]}, "run_times": {"this_property": ["Our DFT code, r²SCAN single point with electric field gradients, 2 runs (7 atoms): 18 s (1,536 k-points) and 38 s (3,600 k-points) on 16 vCPUs (AMD EPYC)."]}}